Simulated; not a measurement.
{"formula": "Rb3YSc2Se6", "space_group": "C2/m", "property": "effective masses", "method": {"name": "r²SCAN+rVV10 without spin–orbit coupling or phonons, as the bare bands' conductivity masses, averaged over each edge's carriers at 300 K", "program": "The DFT code and BoltzTraP2 26.3.1", "known_error": "In our tests against HSE06 with spin–orbit coupling, r²SCAN's mean masses were 8% off for the electrons of 12 semiconductors and 13% off for the holes of nine, which were mostly too light."}, "notes": ["A carrier's mass is the harmonic mean over directions.", "The distance to the next band is the least at one k-point, among the states within 0.1 eV of the edge.", "Coordinates of k are in the reciprocal axes of the conventional cell.", "The remaining notes are on the crystal's structure and ground state.", "The gap in r²SCAN+rVV10 is typically 20 to 30% too narrow, by our tests."], "values": {"electron_mass_mₑ": 0.68, "electron_masses_by_direction_mₑ": {"along b": 0.58, "at 3° from a": 0.6, "at 3° from the normal to the ab plane": 0.94}, "electron_density_of_states_mass_mₑ": 1.6, "effective_density_of_conduction_states_at_300_K_per_cm3": 5.1e+19, "conduction_bottom_at": "zone-boundary point k = (0, 1, 0)", "distance_to_the_next_conduction_band_eV": 0.22, "hole_mass_mₑ": 0.67, "hole_masses_by_direction_mₑ": {"along a": 0.47, "along b": 0.48, "normal to the ab plane": 4.0}, "hole_density_of_states_mass_mₑ": 1.3, "effective_density_of_valence_states_at_300_K_per_cm3": 3.8e+19, "valence_top_at": "Γ", "distance_to_the_next_valence_band_eV": 0.0}, "structure": {"cell": {"a": 7.042, "b": 12.2, "c": 8.206, "beta": 106.64}, "sites": [["Rb", "2a", 0, 0, 0], ["Rb", "4g", 0, 0.3366, 0], ["Y", "2d", 0, 0.5, 0.5], ["Sc", "4h", 0, 0.167, 0.5], ["Se", "4i", 0.218, 0, 0.6901], ["Se", "8j", 0.2366, 0.3273, 0.6915]], "relaxed_in": "r²SCAN+rVV10", "starting_structure": "a calculated one from the Alexandria database"}, "ground_state": {"method": "r²SCAN+rVV10", "program": "dft", "energy_above_hull_meV_per_atom": 6, "magnetic_order": "none"}, "notes_on_the_results": {"notes": ["Two bands meet at the valence top, to within 5 meV."]}, "run_times": {"this_property": ["r²SCAN+rVV10 single point with band energies, 6 runs (12 atoms, 30 k-points): from 10 s (bands at 55 k-points) to 36 s (bands at 320 k-points) on 16 vCPUs, summing to 2.2 min.", "BoltzTraP2, band interpolation and Boltzmann transport (12 atoms, 6 bands, 640 irreducible k-points): 27 s on 4 vCPUs (AMD EPYC).", "Together these used 36 vCPU-minutes."]}}